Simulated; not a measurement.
{"formula": "Tb3Fe5O12", "space_group": "Ia-3d", "property": "the elastic constants, and the bulk, shear and Young's moduli", "method": {"name": "small strains, starting from the crystal as relaxed in rev-vdW-DF2", "program": "VASP 6.6.1", "run_in": "rev-vdW-DF2", "as_run": ["VASP strained the relaxed crystal, in rev-vdW-DF2."], "in_general": "The cell is strained slightly along each independent direction, its atoms are relaxed, and the elastic constants are read from the stresses, in the ground state's own method and magnetic order. The moduli are Hill's means for a dense polycrystal at 0 K. They say how a perfect crystal gives at first, and nothing of when it yields or breaks. Our DFT code, VASP or ABINIT gives the forces and stresses, and our own scripts fit the constants to them. Outside our DFT code they also relax the atoms, and they correct VASP's stress for its cutoff.", "caveats": ["Our PAW files hold the 4f electrons of Tb in the core, as those of a trivalent ion, so its 4f moments and levels are left out unless a method treats that shell by name."]}, "notes": ["VASP strained the relaxed crystal, in rev-vdW-DF2."], "structure": {"cell": {"a": 12.358}, "sites": [["Tb", "24c", 0.125, 0, 0.25], ["Fe", "16a", 0, 0, 0], ["Fe", "24d", 0.375, 0, 0.25], ["O", "96h", 0.0279, 0.0568, 0.6499]], "relaxed_in": "rev-vdW-DF2", "starting_structure": "a measured one from the Crystallography Open Database"}, "values": {"bulk_modulus_in_GPa": 157, "shear_modulus_in_GPa": 69, "Young's_modulus_in_GPa": 181}, "notes_on_the_results": {"notes": ["Elastic constants in GPa (atoms relaxed under strains of about 1%): C₁₁ = 251, C₁₂ = 110, C₄₄ = 68.1.", "A polycrystal, by Hill's mean: bulk modulus 157 GPa, shear modulus 69.0 GPa, Young's modulus 181 GPa, Poisson's ratio 0.31."]}, "run_times": {"this_calculation": ["The learned potential PET-OMat, finite-difference Hessian to precondition DFT's relaxation, 3 runs (80 atoms): 16 to 24 s each on 4 vCPUs (AMD EPYC), summing to 64 s.", "VASP, rev-vdW-DF2 relaxation in a fixed cell for the elastic constants, 3 runs (80 atoms, 4×4×4 k-mesh, spin-polarised): from 75 min (2 steps) to 5.6 h (4 steps) on 32 vCPUs (AMD EPYC), summing to 12 h.", "Together these used 368 vCPU-hours."]}}